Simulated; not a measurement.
{"formula": "K2CdNp3O12", "space_group": "C2/m", "property": "effective masses", "method": {"name": "r²SCAN without spin–orbit coupling or phonons, as the bare bands' conductivity masses, averaged over each edge's carriers at 300 K", "program": "The DFT code and BoltzTraP2 26.3.1"}, "notes": ["A carrier's mass is the harmonic mean over directions.", "The distance to the next band is the least at one k-point, among the states within 0.1 eV of the edge.", "The moments are held in their order, which a real crystal may have lost at 300 K. Another order, even of nearly the same energy, can halve or double a heavy mass.", "Values are capped at 50 mₑ. A heavier mass is only rough, and the interpolation's noise can make it far too light.", "In reality an actinide's 5f bands are much changed by spin–orbit coupling and by correlation, which are left out, so the figures for any edge that is made of them are only a rough guide.", "The remaining notes are on the crystal's structure and ground state.", "A partly filled 5f shell has several states in r²SCAN, and a calculation can end in one that is up to 0.1 eV per atom above the lowest, with another gap and another ranking of the magnetic orders. An order of the 5f electrons can distort a crystal far more here than it really does: in our tests it strained a cubic one by 3.5%.", "The ground state's moments on neptunium are the spins alone, without the orbital moments that spin–orbit coupling brings. The real moments on neptunium, and their order, may be quite different, or they may vanish.", "r²SCAN puts the filled 5f levels of neptunium too high and the empty ones too low, so the real gap may be much wider than r²SCAN's, as it was by 1.5 to 2 eV in our tests of three dioxides.", "The ground state's band edges weren't searched for again with spin–orbit coupling, so its gap with that may be too wide. The ground state's two gaps alone don't show whether spin–orbit coupling has inverted the bands.", "With spin–orbit coupling a gap in r²SCAN is usually too narrow, unless the bands are inverted, so it needn't be nearer the real one than the gap without.", "r²SCAN can choose the wrong magnetic order, or give one to a crystal that really has none."], "caution": "Some of these results are doubtful; see the notes after them.", "structure": {"cell": {"a": 13.118, "b": 7.98, "c": 7.558, "beta": 121.93}, "sites": [["K", "4i", 0.3209, 0, 0.4703], ["Cd", "2a", 0, 0, 0], ["Np", "2c", 0, 0, 0.5], ["Np", "4e", 0.25, 0.25, 0], ["O", "4i", 0.0741, 0, 0.345], ["O", "4i", 0.3097, 0, 0.0695], ["O", "8j", 0.1215, 0.1966, 0.6948], ["O", "8j", 0.1439, 0.1984, 0.086]], "relaxed_in": "r²SCAN", "starting_structure": "a calculated one from the Alexandria database"}, "values": {"electron_mass_mₑ": "over 50", "electron_masses_by_direction_mₑ": {"along b": 24, "at 11° from c": "over 50", "at 11° from the normal to the bc plane": "over 50"}, "electron_density_of_states_mass_mₑ": 30, "effective_density_of_conduction_states_at_300_K_per_cm3": 4.2e+21, "distance_to_the_next_conduction_band_of_its_spin_eV": 0.0, "hole_mass_mₑ": "over 50", "hole_masses_by_direction_mₑ": {"along c": "over 50", "along b": "over 50", "normal to the bc plane": "over 50"}, "hole_density_of_states_mass_mₑ": 23, "effective_density_of_valence_states_at_300_K_per_cm3": 2.8e+21, "distance_to_the_next_valence_band_of_its_spin_eV": 0.51}, "ground_state": {"method": "r²SCAN", "program": "dft", "energy_above_hull_meV_per_atom": 86, "magnetic_order": "antiferromagnetic", "kind_of_order_is_decided_in_this_method": false}, "notes_on_the_results": {"notes": ["Electrons: 24.2 mₑ along b, 6700 at 11° from c and over 11000 at 11° from the normal to the bc plane, with a harmonic mean of 72. Their density-of-states mass, with all bands and valleys, is 30.5 mₑ. Two bands of one spin meet at the edge, to within 5 meV.", "Holes: 8100 mₑ along c, 89000 along b and over 100000 normal to the bc plane, with a harmonic mean of 22000. Their density-of-states mass, with all bands and valleys, is 23.3 mₑ. At the edge's own wavevector, the next band of its spin lies 0.72 eV lower. Among the states within 0.1 eV of the edge, that vertical distance falls to about 0.51 eV.", "The gap of these bands, 0.67 eV, is well under HSE06's, 2.91, so their edges may be other states than the real ones, or have other shapes.", "The magnetic cell is twice as large as the crystal's primitive cell. That folds the bands, so the next band can be the same one, brought from another wavevector.", "A check of the slopes at some points suggests that the interpolation makes the electrons about 8% too light.", "The remaining notes are on the crystal's structure and ground state.", "The crystal's relaxation began in space group R-3m with 18 atoms in the primitive cell, and didn't keep that symmetry.", "The magnetic order is undecided, since a last start reached a state below the one that is given, and no other orders were tried there.", "Relaxed from the opposed order's symmetrised structure and larger moments, the crystal reaches a state with parallel spins that lies 0.2 meV per magnetic atom below the state that is given, with a gap of about 0.7 eV. So it would distort, and the values are the undistorted crystal's."], "on_the_method": {"known_error": "We have no test on magnets or on bands as narrow as its electrons' and holes', whose masses depend strongly on the functional, and whose real carriers often hop as small polarons."}}, "run_times": {"this_property": ["r²SCAN single point with band energies, 5 runs (36 atoms, 60 k-points, spin-polarised): from 2.6 min (bands at 1 k-point) to 19 min (bands at 320 k-points) on 16 vCPUs, summing to 48 min.", "BoltzTraP2, band interpolation and Boltzmann transport (36 atoms, 14 bands, 32 irreducible k-points): 4 s on 4 vCPUs (AMD EPYC).", "Together these used 13 vCPU-hours."]}}